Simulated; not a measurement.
{"formula": "CrNbO4", "space_group": "C2/m", "property": "altermagnetism and spin splitting", "method": {"name": "r²SCAN+U (U = 1 eV on Cr)", "program": "dft", "known_error": "Its classing of a given order agreed with a second analysis for all 137 antiferromagnets in our tests, so it is as sure as the calculated order and structure."}, "notes": ["The remaining notes are on the crystal's structure and ground state.", "In our tests on oxides, the gap in r²SCAN with a U missed measured ones by 0.5 eV on average, and was about as often too wide as too narrow.", "r²SCAN+U can choose the wrong magnetic order, or give one to a crystal that really has none."], "values": {"is_altermagnet": false, "largest_spin_moment_within_a_sphere_μB": 2.38}, "structure": {"cell": {"a": 12.337, "b": 3.871, "c": 6.605, "beta": 107.78}, "sites": [["Cr", "4i", 0.204, 0, 0.32], ["Nb", "4i", 0.1044, 0, 0.7305], ["O", "4i", 0.0545, 0, 0.3624], ["O", "4i", 0.1423, 0, 0.0143], ["O", "4i", 0.2606, 0, 0.643], ["O", "4i", 0.3631, 0, 0.3008]], "relaxed_in": "r²SCAN+U (U = 1 eV on Cr)", "starting_structure": "a calculated one from the Open Quantum Materials Database"}, "ground_state": {"method": "r²SCAN+U", "program": "dft", "energy_above_hull_meV_per_atom": 0, "magnetic_order": "antiferromagnetic"}, "notes_on_the_results": {"notes": ["In the calculated order, spins are parallel out to 3.87 Å, and opposed in all of the Cr–Cr pairs at 5.08 Å and in all at 5.50 Å. The real crystal's pattern can be another.", "It isn't an altermagnet, since a translation takes one spin's atoms to the other's, which makes the two spins' bands the same at every k-point. None of the orders that were searched is one."]}}